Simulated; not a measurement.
{"material": "amorphous Si₀.₉Hf₀.₁O₁.₂₂N₀.₅₂ on GaN", "family": "amorphous insulators on GaN and silicon carbide", "design": {"channel": "GaN", "host": "Si", "guest": "Hf", "share": 0.1, "nitrogen": 0.3}, "what": "one cell of amorphous Si₀.₉Hf₀.₁O₁.₂₂N₀.₅₂", "formula": "Hf4N22O51Si38", "method": "Quenched from the melt with the learned potential PET-MAD, which also gave the vibrations, and relaxed with its cell in r²SCAN (our DFT code). The gap with vibrations is from one snapshot, so its difference from the gap at rest is noisy. A gap is at Γ. It passes over one filled level for every 20 anions, and up to as many empty ones that are spread over fewer than ten atoms. The optical permittivity is from r²SCAN in VASP.", "check_against_measurements": {"summary": "Barriers for holes were compared with 18 photoemission values from three groups, mostly of simple oxides on GaN. A change of insulator within one group's values was 0.63 eV off, against 1.03 eV for predicting no change, but among the metal oxides alone it was hardly better than predicting no change. Barriers for electrons failed the same check (1.6 eV off, no better than no change), and oxynitrides, the interface's own dipole and the other properties are unchecked.", "properties": {"barrier for holes": {"bar": "missed, with an error in a change of 0.63 eV, where 0.5 was allowed and predicting no change gives 1.03", "least_change_taken_as_resolved": "0.65 eV"}}, "failed": {"barrier for electrons": "an error in a change of 1.63 eV, against a bar of 0.50 and 1.60 for predicting no change"}}, "known_limit": "Against 12 measured cases on GaN and SiC, ten of this method's conduction edges were within about 0.8 eV, as often high as low. MgO's was about 3 eV too low, and that of an oxide of Al and Ti 1.5 eV too high. So a change in the barrier for electrons between insulators was no better than predicting none.", "caveats": ["By our own rule, a cell is partly crystallised if its cations' strongest Bragg peak is over half a perfect crystal's. Glassy ones have 0.15 to 0.4 of it, and some lie between.", "The hybrid's gaps of these glasses can miss those of real films by about 2 eV either way. Silica's is 9.9 eV against a measured 8.9 (Afanas'ev and Stesmans, 2000), and MgO's barriers on GaN are 2.3 eV for holes and 0.1 for electrons, against a measured 1.2 and 2.8 (Supardan and colleagues, 2019)."], "quench_ps": 13.8, "partly_crystallised": false, "density_g_cm3": 2.944, "optical_permittivity_zz": 2.724, "gap_ev": {"r2scan": 3.691, "hse06": 4.691, "dielectric_dependent_pbe0": 6.505, "dielectric_dependent_pbe0_with_vibrations": 6.855}, "cations": {"Hf": {"anions_around": 5.75, "median_bond_angstrom": 2.061}, "Si": {"anions_around": 3.921, "median_bond_angstrom": 1.643}}, "largest_force_left_ev_angstrom": 0.019, "structure_from_learned_potential": {"lattice_angstrom": [[11.823, 0.0, 0.0], [0.0, 11.823, 0.0], [0.0, 0.0, 11.823]], "sites_fractional": [["N", 0.9851, 0.3455, 0.9138], ["Si", 0.9963, 0.8274, 0.1649], ["Si", 0.1043, 0.3275, 0.5092], ["O", 0.4828, 0.9631, 0.9328], ["O", 0.7304, 0.3722, 0.6874], ["N", 0.557, 0.5011, 0.7777], ["O", 0.3951, 0.6832, 0.3234], ["Si", 0.8578, 0.3928, 0.9786], ["O", 0.5594, 0.5419, 0.3589], ["N", 0.3202, 0.8935, 0.3092], ["N", 0.4083, 0.0575, 0.6798], ["O", 0.1314, 0.8488, 0.1685], ["O", 0.6966, 0.4786, 0.199], ["O", 0.9687, 0.9906, 0.6579], ["N", 0.8068, 0.7993, 0.667], ["Si", 0.5608, 0.4619, 0.4712], ["O", 0.3321, 0.7964, 0.7364], ["O", 0.9295, 0.1504, 0.0025], ["O", 0.8487, 0.1999, 0.7784], ["Si", 0.4235, 0.1768, 0.2007], ["Si", 0.7914, 0.0847, 0.4584], ["Si", 0.2706, 0.8004, 0.6154], ["Si", 0.5833, 0.2137, 0.4148], ["O", 0.7643, 0.5828, 0.7247], ["Si", 0.7183, 0.2706, 0.779], ["O", 0.3007, 0.0638, 0.4706], ["Si", 0.9437, 0.2067, 0.8796], ["Si", 0.9145, 0.745, 0.4055], ["Si", 0.2647, 0.0274, 0.3428], ["O", 0.9343, 0.9497, 0.161], ["N", 0.5195, 0.6212, 0.1382], ["O", 0.8298, 0.1816, 0.5456], ["O", 0.7324, 0.9164, 0.265], ["O", 0.2122, 0.931, 0.6245], ["N", 0.3955, 0.4474, 0.9476], ["Hf", 0.9736, 0.176, 0.6214], ["O", 0.6885, 0.1326, 0.3823], ["O", 0.3339, 0.4694, 0.7181], ["O", 0.101, 0.7878, 0.843], ["Si", 0.5037, 0.1743, 0.6657], ["N", 0.0602, 0.1954, 0.4642], ["Si", 0.0152, 0.5233, 0.3458], ["N", 0.1842, 0.4012, 0.0613], ["O", 0.0337, 0.3307, 0.629], ["Hf", 0.087, 0.9438, 0.7848], ["N", 0.6087, 0.1883, 0.757], ["N", 0.8515, 0.5262, 0.04], ["O", 0.7121, 0.7147, 0.0248], ["Si", 0.665, 0.4944, 0.6933], ["Si", 0.2862, 0.0534, 0.6052], ["Si", 0.3851, 0.6304, 0.1952], ["Hf", 0.4384, 0.9215, 0.7797], ["N", 0.3271, 0.5001, 0.1778], ["O", 0.6356, 0.5314, 0.5608], ["O", 0.7563, 0.3377, 0.9035], ["Si", 0.8305, 0.4593, 0.1727], ["O", 0.4886, 0.0772, 0.1299], ["Si", 0.837, 0.0035, 0.2408], ["Si", 0.9821, 0.7944, 0.9157], ["O", 0.9396, 0.7712, 0.2757], ["O", 0.3637, 0.8001, 0.5158], ["O", 0.196, 0.1437, 0.6637], ["O", 0.39, 0.2826, 0.1205], ["N", 0.096, 0.5662, 0.2394], ["O", 0.5674, 0.8607, 0.7039], ["Si", 0.3433, 0.4003, 0.0634], ["Si", 0.855, 0.6807, 0.7311], ["O", 0.5421, 0.8539, 0.1107], ["O", 0.8908, 0.4917, 0.2894], ["O", 0.2191, 0.0308, 0.8478], ["O", 0.0427, 0.1408, 0.8038], ["O", 0.7959, 0.1136, 0.1704], ["Si", 0.8434, 0.6656, 0.0018], ["O", 0.3268, 0.9327, 0.0858], ["Si", 0.2675, 0.8485, 0.1765], ["O", 0.4323, 0.444, 0.5126], ["Si", 0.1264, 0.3469, 0.945], ["N", 0.9561, 0.7494, 0.0525], ["O", 0.3099, 0.1228, 0.2556], ["Si", 0.1888, 0.1584, 0.8044], ["O", 0.1705, 0.7122, 0.5866], ["O", 0.773, 0.753, 0.4191], ["O", 0.1284, 0.0288, 0.3276], ["Si", 0.0365, 0.6959, 0.5611], ["N", 0.8824, 0.7012, 0.8688], ["Si", 0.3503, 0.3873, 0.6082], ["O", 0.3077, 0.7244, 0.1331], ["N", 0.8575, 0.3321, 0.1135], ["Si", 0.4141, 0.8048, 0.3875], ["N", 0.8982, 0.0496, 0.3647], ["Si", 0.8984, 0.1965, 0.1314], ["O", 0.9773, 0.6477, 0.6738], ["O", 0.4108, 0.2782, 0.6635], ["O", 0.5011, 0.2164, 0.3054], ["O", 0.6199, 0.3441, 0.4363], ["O", 0.5344, 0.1612, 0.5296], ["Si", 0.678, 0.8123, 0.3344], ["Si", 0.8829, 0.8987, 0.5949], ["Si", 0.6051, 0.7345, 0.1054], ["Si", 0.0258, 0.1212, 0.3462], ["O", 0.003, 0.1882, 0.2232], ["Hf", 0.661, 0.8351, 0.5759], ["N", 0.2161, 0.2727, 0.8735], ["N", 0.9742, 0.8222, 0.5117], ["Si", 0.4326, 0.4676, 0.8186], ["O", 0.6725, 0.7079, 0.2363], ["O", 0.236, 0.354, 0.5405], ["O", 0.0669, 0.4167, 0.4136], ["Si", 0.46, 0.9605, 0.0648], ["Si", 0.1845, 0.4951, 0.169], ["O", 0.9623, 0.9301, 0.8949], ["N", 0.5593, 0.8275, 0.4101], ["Si", 0.6105, 0.5716, 0.24], ["N", 0.9863, 0.6253, 0.4441], ["N", 0.7661, 0.9642, 0.5334]]}, "structure_after_r2scan": {"lattice_angstrom": [[11.574, 0.045, -0.206], [0.045, 11.898, -0.022], [-0.206, -0.022, 11.903]], "sites_fractional": [["N", 0.9851, 0.3402, 0.9137], ["Si", 0.9931, 0.8327, 0.164], ["Si", 0.0962, 0.325, 0.512], ["O", 0.4892, 0.9725, 0.9362], ["O", 0.7228, 0.3642, 0.6842], ["N", 0.5634, 0.5048, 0.7803], ["O", 0.3898, 0.6839, 0.3234], ["Si", 0.8577, 0.3912, 0.9766], ["O", 0.5632, 0.5421, 0.3574], ["N", 0.32, 0.8964, 0.3052], ["N", 0.4048, 0.0635, 0.6768], ["O", 0.1284, 0.8629, 0.1582], ["O", 0.69, 0.478, 0.1895], ["O", 0.9704, 0.9837, 0.6652], ["N", 0.8084, 0.7905, 0.6632], ["Si", 0.562, 0.4628, 0.4698], ["O", 0.3423, 0.8057, 0.736], ["O", 0.9254, 0.15, 0.006], ["O", 0.8485, 0.1953, 0.7787], ["Si", 0.4193, 0.1787, 0.2002], ["Si", 0.7881, 0.0785, 0.4602], ["Si", 0.2775, 0.804, 0.6143], ["Si", 0.5797, 0.2171, 0.4167], ["O", 0.7794, 0.5683, 0.7243], ["Si", 0.7161, 0.2662, 0.7785], ["O", 0.297, 0.0655, 0.4685], ["Si", 0.9436, 0.2015, 0.8835], ["Si", 0.9236, 0.7471, 0.4049], ["Si", 0.2623, 0.0289, 0.3396], ["O", 0.9216, 0.9498, 0.1582], ["N", 0.5155, 0.6279, 0.1385], ["O", 0.8293, 0.1724, 0.5494], ["O", 0.7253, 0.9176, 0.2639], ["O", 0.211, 0.9308, 0.6201], ["N", 0.3997, 0.4501, 0.9458], ["Hf", 0.9772, 0.1702, 0.6272], ["O", 0.6799, 0.128, 0.3859], ["O", 0.3359, 0.4765, 0.7154], ["O", 0.1058, 0.7852, 0.8503], ["Si", 0.4997, 0.1777, 0.6643], ["N", 0.0582, 0.1914, 0.469], ["Si", 0.0129, 0.5209, 0.3481], ["N", 0.1873, 0.4027, 0.057], ["O", 0.03, 0.3259, 0.6321], ["Hf", 0.0928, 0.9393, 0.792], ["N", 0.6061, 0.1815, 0.76], ["N", 0.8501, 0.5253, 0.035], ["O", 0.7098, 0.7145, 0.0236], ["Si", 0.6685, 0.4912, 0.6937], ["Si", 0.2798, 0.0537, 0.6012], ["Si", 0.3809, 0.6338, 0.1945], ["Hf", 0.4442, 0.9346, 0.7816], ["N", 0.3326, 0.5006, 0.1756], ["O", 0.6363, 0.5323, 0.5625], ["O", 0.7543, 0.3352, 0.9004], ["Si", 0.8271, 0.4618, 0.1669], ["O", 0.489, 0.0782, 0.1362], ["Si", 0.8282, 0.0064, 0.2391], ["Si", 0.9846, 0.7928, 0.9202], ["O", 0.9525, 0.7764, 0.2788], ["O", 0.3673, 0.8046, 0.5138], ["O", 0.1868, 0.1396, 0.6653], ["O", 0.3884, 0.2823, 0.1162], ["N", 0.1029, 0.5523, 0.2486], ["O", 0.5731, 0.8756, 0.703], ["Si", 0.3479, 0.4033, 0.0601], ["Si", 0.8612, 0.6742, 0.7297], ["O", 0.5444, 0.8561, 0.1113], ["O", 0.8851, 0.504, 0.2835], ["O", 0.2327, 0.0279, 0.8467], ["O", 0.0459, 0.1335, 0.8139], ["O", 0.7867, 0.118, 0.1698], ["Si", 0.8423, 0.6647, 0.9981], ["O", 0.3277, 0.9332, 0.0804], ["Si", 0.2667, 0.8536, 0.1711], ["O", 0.4315, 0.4442, 0.5101], ["Si", 0.1298, 0.3432, 0.9427], ["N", 0.955, 0.7488, 0.0545], ["O", 0.3045, 0.1235, 0.2522], ["Si", 0.1939, 0.1546, 0.8066], ["O", 0.1815, 0.7088, 0.5913], ["O", 0.7804, 0.7531, 0.4148], ["O", 0.123, 0.0278, 0.3262], ["Si", 0.0439, 0.6929, 0.564], ["N", 0.8841, 0.7005, 0.8679], ["Si", 0.3493, 0.393, 0.6069], ["O", 0.2994, 0.7267, 0.1321], ["N", 0.8567, 0.3341, 0.1116], ["Si", 0.4126, 0.8055, 0.385], ["N", 0.8926, 0.0481, 0.3644], ["Si", 0.8926, 0.1977, 0.1326], ["O", 0.9873, 0.6462, 0.6761], ["O", 0.4087, 0.2844, 0.6653], ["O", 0.4939, 0.2236, 0.3073], ["O", 0.6232, 0.3453, 0.437], ["O", 0.5281, 0.1695, 0.5296], ["Si", 0.6802, 0.8114, 0.3329], ["Si", 0.8852, 0.892, 0.597], ["Si", 0.605, 0.7355, 0.1054], ["Si", 0.0208, 0.1205, 0.3496], ["O", 0.9976, 0.1887, 0.2284], ["Hf", 0.6577, 0.8334, 0.5759], ["N", 0.2211, 0.2702, 0.8732], ["N", 0.9814, 0.8201, 0.5163], ["Si", 0.4367, 0.4726, 0.8188], ["O", 0.6777, 0.7066, 0.2352], ["O", 0.2299, 0.3606, 0.5401], ["O", 0.0455, 0.409, 0.4174], ["Si", 0.4628, 0.9645, 0.0657], ["Si", 0.1875, 0.4875, 0.1707], ["O", 0.9677, 0.9284, 0.9001], ["N", 0.5608, 0.8242, 0.4074], ["Si", 0.6093, 0.5721, 0.2384], ["N", 0.9938, 0.626, 0.4439], ["N", 0.7663, 0.9578, 0.5329]]}, "run_times": ["r²SCAN and HSE06 on the channel's crystal in our DFT code (4 atoms): 11 s on 16 vCPUs (Intel Xeon).", "melt, quench and vibrations of the glass with PET-MAD, 6 runs (115 atoms): 2,999 to 3,177 s each on 4 vCPUs (AMD EPYC).", "r²SCAN relaxation of the glass in our DFT code, 6 runs (115 atoms): 207 to 799 s each on 16 vCPUs (Intel Xeon).", "levels of the glass in our DFT code, once with HSE06 and twice with dielectric-dependent PBE0, 6 runs (115 atoms): 169 to 432 s each on 16 vCPUs (AMD EPYC, Intel Xeon).", "melt and quench of the insulator on the channel with PET-MAD, 10 runs (302 atoms): 1,277 to 2,141 s each on 16 vCPUs (AMD EPYC).", "r²SCAN relaxation of the stack in our DFT code, 10 runs (392 atoms): 553 to 1,207 s each on 16 vCPUs (Intel Xeon)."]}